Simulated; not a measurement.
{"formula": "Zn2HfO4", "space_group": "C2/m", "property": "dielectric response", "method": {"name": "r²SCAN perturbation theory, at 0 K", "program": "dft", "known_error": "In our tests against measurements, in r²SCAN, electronic permittivities under 5, in transition metals' compounds, were typically 10% off (4 crystals), and static ones under 20 were 4% off (85, mostly measured at room temperature)."}, "notes": ["The indices and the reflectance, at normal incidence, hold well below the gap and above the vibrations, and the polarisability is by Clausius and Mossotti's relation. A single permittivity is a mean over directions, and the single index and the reflectance follow from the mean electronic permittivity. The principal indices are listed lowest first, and the birefringence is their spread.", "Tensors have x along a and y in the plane of a and b, and a Born tensor is that of the atom at its site's listed position, with a row for each direction of the field. An element's sites are numbered in the structure's order.", "The listed frequencies are harmonic, at Γ and transverse, with each degenerate set given once. Stability away from Γ wasn't calculated.", "The values leave out spin–orbit coupling.", "The remaining notes are on the crystal's structure and ground state.", "The gap in r²SCAN is typically 20 to 30% too narrow, by our tests."], "caution": "Some of these results are doubtful; see the notes after them.", "structure": {"cell": {"a": 11.036, "b": 3.248, "c": 5.208, "beta": 107.43}, "sites": [["Zn", "4i", 0.3345, 0, 0.4068], ["Hf", "2a", 0, 0, 0], ["O", "4i", 0.1448, 0, 0.3671], ["O", "4i", 0.4151, 0, 0.1344]], "relaxed_in": "r²SCAN", "starting_structure": "a calculated one from the Alexandria database"}, "values": {"static_permittivity": 15.4, "electronic_permittivity": 3.9, "ionic_permittivity": 11.5, "refractive_index": 1.97, "principal_refractive_indices": [1.93, 1.976, 2.016], "birefringence": 0.085, "reflectance_below_the_gap": 0.107, "electronic_polarisability_Å3_per_formula_unit": 10.4, "static_permittivity_tensor": [[12.8, 0, 5.5], [0, 18.1, 0], [5.5, 0, 15.2]], "electronic_permittivity_tensor": [[3.75, 0, -0.06], [0, 4.06, 0], [-0.06, 0, 3.88]], "born_charges_e": [{"site": "Zn", "mean": 2.14, "tensor": [[2.33, 0, -0.32], [0, 2.04, 0], [-0.17, 0, 2.04]]}, {"site": "Hf", "mean": 5.16, "tensor": [[4.02, 0, 0.73], [0, 6.21, 0], [0.39, 0, 5.25]]}, {"site": "O1", "mean": -2.29, "tensor": [[-2.15, 0, -0.68], [0, -2.05, 0], [-0.83, 0, -2.69]]}, {"site": "O2", "mean": -2.42, "tensor": [[-2.2, 0, 0.63], [0, -3.09, 0], [0.81, 0, -1.98]]}], "infrared_active_frequencies_cm-1": [95, 153, 236, 255, 296, 371, 440, 448, 590], "permittivity_that_each_adds": [0.52, 2.66, 0.31, 1.76, 4.04, 0.71, 0.11, 1.01, 0.38], "other_optical_frequencies_cm-1": [84, 143, 206, 279, 392, 440, 484, 616, 737], "highest_polar_longitudinal_frequency_cm-1": 712}, "ground_state": {"method": "r²SCAN", "program": "dft", "energy_above_hull_meV_per_atom": 68, "magnetic_order": "none"}, "notes_on_the_results": {"notes": ["The k-mesh may be coarse for the vibrations. It wasn't refined further, since a small error in their forces would change the static permittivity by under 4%.", "Of the 11.5 that the ions add to the mean permittivity, 4.04 comes from the vibration at 296 cm⁻¹ (kinetic energy 86% O), 2.66 from that at 153 cm⁻¹ (49% Zn, 36% O and 15% Hf) and 1.76 from that at 255 cm⁻¹ (56% O and 36% Hf). The lowest vibration that adds 0.1 or more is at 95 cm⁻¹ (48% Zn and 45% Hf), and adds 0.52. The polar vibrations' mean frequency, weighted by what each adds and taken over inverse squares, is 209 cm⁻¹.", "The lowest optical vibration's kinetic energy is 75% Zn and 25% O, and the highest one's 98% O.", "The structure's symmetry forbids piezoelectricity."]}, "run_times": {"this_property": ["r²SCAN DFPT Γ-point phonons, permittivity and Born charges with their ground state (7 atoms, 120 k-points, further k-points of its own for the field's response): 26 s on 4 vCPUs (AMD EPYC 9R45)."]}}